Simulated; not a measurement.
{"formula": "C10H13NO3", "space_group": "P-1", "property": "band gap", "method": {"name": "HSE06, without phonons or spin–orbit coupling, but for the values that name the coupling", "program": "dft", "known_error": ""}, "notes": ["Coordinates of k are in the reciprocal axes of the conventional cell."], "structure": {"cell": {"a": 6.517, "b": 8.689, "c": 8.918, "alpha": 107.02, "beta": 109.54, "gamma": 93.6}, "sites": [["C", "2i", 0.1199, 0.0282, 0.2033], ["C", "2i", 0.1549, 0.7634, 0.3552], ["C", "2i", 0.1708, 0.6417, 0.4263], ["C", "2i", 0.2092, 0.0599, 0.3889], ["C", "2i", 0.2215, 0.9299, 0.4569], ["C", "2i", 0.2551, 0.681, 0.6025], ["C", "2i", 0.2834, 0.2169, 0.5016], ["C", "2i", 0.305, 0.9655, 0.6347], ["C", "2i", 0.3222, 0.8415, 0.7068], ["C", "2i", 0.3639, 0.2487, 0.6753], ["H", "2i", 0.0491, 0.0413, 0.856], ["H", "2i", 0.0923, 0.7316, 0.219], ["H", "2i", 0.1177, 0.1433, 0.1776], ["H", "2i", 0.1153, 0.5154, 0.3441], ["H", "2i", 0.1213, 0.36, 0.0699], ["H", "2i", 0.2198, 0.9574, 0.1416], ["H", "2i", 0.2011, 0.543, 0.9813], ["H", "2i", 0.2914, 0.7151, 0.99], ["H", "2i", 0.2818, 0.32, 0.4567], ["H", "2i", 0.2666, 0.5856, 0.659], ["H", "2i", 0.319, 0.3036, 0.013], ["H", "2i", 0.3883, 0.8754, 0.8428], ["H", "2i", 0.4257, 0.3706, 0.7671], ["O", "2i", 0.1562, 0.6322, 0.9371], ["O", "2i", 0.2715, 0.3964, 0.0784], ["O", "2i", 0.4433, 0.1595, 0.9044], ["N", "2i", 0.3716, 0.1276, 0.7397]], "relaxed_in": "r²SCAN+rVV10", "starting_structure": "a measured one from the Crystallography Open Database"}, "values": {"band_gap_eV": 3.28, "gap_type": "indirect", "valence_top_at": "zone-boundary point k = (0, 0, 0.5)", "conduction_bottom_at": "zone-boundary point k = (0.5, 0.5, −0.5)", "least_direct_gap_eV": 3.36, "least_direct_gap_at": "zone-boundary point k = (0, 0, 0.5)", "band_gap_with_spin_orbit_eV": 3.28}, "ground_state": {"method": "r²SCAN+rVV10", "program": "dft", "energy_above_hull_meV_per_atom": 186, "band_gap_eV": 2.58, "magnetic_order": "none"}, "notes_on_the_results": {"notes": ["Spin–orbit coupling doesn't change the gap in r²SCAN on this structure, and so is taken not to change HSE06's.", "The remaining notes are on the crystal's structure and ground state.", "Its volume ends 6% smaller than in the measured structure from which it began. The calculation leaves out thermal and zero-point expansion."]}, "run_times": {"this_property": ["HSE06 single point with band energies (54 atoms, 36 k-points, bands at 6 k-points): 38 s on 32 vCPUs (Intel Xeon).", "r²SCAN single point, 2 runs (54 atoms): 4 s (36 k-points) and 23 s (96 k-points) on 16 vCPUs.", "r²SCAN single point with band energies, 2 runs (54 atoms, 36 k-points): 13 s (bands at 30 k-points) and 19 s (bands at 69 k-points) on 16 vCPUs (Intel Xeon).", "r²SCAN+SOC single point with band energies (54 atoms, 36 k-points, with a search for the band edges over many further k-points): 25 s on 16 vCPUs (AMD EPYC).", "Together these used 43 vCPU-minutes.", "Of these, the runs added for a study of the band edges with spin–orbit coupling (methods run: r²SCAN, r²SCAN+SOC) used 22 vCPU-minutes.", "A calculation may also rest on runs that weren't added for it."]}}